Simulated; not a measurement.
{"formula": "Sr2Pt4ZnSb3", "space_group": "P-4m2", "property": "Bader charges", "method": {"name": "r²SCAN, with Bader's analysis of the density", "program": "our DFT code", "known_error": "In our tests on over 100 crystals, our DFT code's and VASP's mean charges of an element differed by 0.01 e in the median, and by about 0.3 e at most, in perchlorates, where our DFT code's match a calculation with all the electrons."}, "notes": ["Sites are numbered by element in the order of the structure's list, and are given only where an element's atoms differ by 0.05 e or more.", "A Bader charge is not an oxidation state: in a salt it's usually smaller, and in an alloy it also counts how the atoms share the space.", "Our own script averages the atoms' charges, and gives any maximum of the density on a bond between two like atoms of a non-metal or metalloid to those atoms.", "Electrons between the atoms, as in an electride, count as an atom's unless the density has a maximum there.", "The values leave out spin–orbit coupling."], "structure": {"cell": {"a": 4.625, "c": 10.45}, "sites": [["Sr", "2g", 0, 0.5, 0.2496], ["Pt", "1a", 0, 0, 0], ["Pt", "1b", 0.5, 0.5, 0], ["Pt", "2g", 0, 0.5, 0.6184], ["Zn", "1c", 0.5, 0.5, 0.5], ["Sb", "1d", 0, 0, 0.5], ["Sb", "2g", 0, 0.5, 0.8701]], "relaxed_in": "r²SCAN", "starting_structure": "a calculated one from the Alexandria database"}, "values": {"mean_charges_e": {"Sr": 1.45, "Pt": -1.08, "Zn": 0.42, "Sb": 0.34}, "charges_of_unlike_sites_e": {"Pt1": -0.91, "Pt2": -0.91, "Pt3": -1.25}, "mean_basin_volumes_Å3": {"Sr": 18.8, "Pt": 25.8, "Zn": 15.1, "Sb": 22.5}}, "ground_state": {"method": "r²SCAN", "program": "our DFT code", "energy_above_hull_meV_per_atom": 15, "magnetic_order": "none"}, "run_times": {"this_property": ["Our DFT code, r²SCAN single point with Bader charges (10 atoms, 384 k-points): 38 s on 4 vCPUs (AMD EPYC)."]}}